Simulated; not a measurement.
{"formula": "Mg2MnO2(BO3)", "space_group": "Pbam", "property": "altermagnetism and spin splitting", "method": {"name": "r²SCAN+U (U = 1.7 eV on Mn)", "program": "dft", "known_error": "Its classing of a given order agreed with a second analysis for all 137 antiferromagnets in our tests, so it is as sure as the calculated order and structure."}, "notes": ["The remaining notes are on the crystal's structure and ground state.", "In our tests on oxides, the gap in r²SCAN with a U missed measured ones by 0.5 eV on average, and was about as often too wide as too narrow.", "r²SCAN+U can choose the wrong magnetic order, or give one to a crystal that really has none."], "structure": {"cell": {"a": 9.148, "b": 12.634, "c": 2.953}, "sites": [["Mg", "2a", 0, 0, 0], ["Mg", "2d", 0, 0.5, 0.5], ["Mg", "4g", 0.006, 0.2798, 0], ["Mn", "4h", 0.2424, 0.115, 0.5], ["B", "4h", 0.2198, 0.8598, 0.5], ["O", "4g", 0.1136, 0.1422, 0], ["O", "4g", 0.1184, 0.5787, 0], ["O", "4h", 0.1286, 0.3579, 0.5], ["O", "4h", 0.1411, 0.7662, 0.5], ["O", "4h", 0.1442, 0.954, 0.5]], "relaxed_in": "r²SCAN+U (U = 1.7 eV on Mn)", "starting_structure": "a guess, made by putting other elements into another crystal's structure, and relaxing or resizing it with learned potentials"}, "values": {"is_altermagnet": false, "largest_spin_moment_within_a_sphere_μB": 3.34, "best_other_order_less_best_altermagnet_meV_per_magnetic_atom": -38}, "ground_state": {"method": "r²SCAN+U", "program": "dft", "energy_above_hull_meV_per_atom": 0, "magnetic_order": "antiferromagnetic"}, "notes_on_the_results": {"notes": ["In the calculated order, spins are opposed in all of the Mn–Mn pairs at 2.95 Å. The real crystal's pattern can be another.", "It isn't an altermagnet, since a translation takes one spin's atoms to the other's, which makes the two spins' bands the same at every k-point. Of the orders that were searched, the best altermagnet lies 38 meV per Mn higher. That compares the best order of each sort on the structure and k-points of the search's rougher runs, and so leaves out what each gains by relaxing."]}}